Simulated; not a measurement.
{"series": "Core levels of the products of the adsorption of Si2H6 on the close-packed faces of bare metals", "what_changes": "the metal", "about": "These values are gathered from the members' own records, and the series may have further members that aren't given here. A pair of members is compared in the methods that have both. The methods disagree on it if two put it in opposite orders, each by more than any stated margin, and it's otherwise too close to tell if one is within that margin. Signs are counted likewise. A percentage is null where the mean size is within the margin. Agreement between methods doesn't show that they're right.", "quantities": [{"quantity": "Si 2p3/2 binding energy from the Fermi level, in eV", "methods_and_checks": ["Plane-wave PAW DFT in VASP 6.6.1, as the difference of total energies with and without a core hole, corrected on a surface for the hole's periodic images. Each functional takes the same structure, which r²SCAN+rVV10 in our DFT code relaxed, mostly from a learned potential's proposal. Each element's binding energies are tied to one measured line, so the functionals' agreement on their size shows little, and it's their changes between members that test them. The runs have a frozen core, and on our test molecules r²SCAN's 2p shifts of Al, Si, P and S were on average 6 to 7% larger than all-electron PySCF's, by up to 0.6 eV, and some metals' were off by as large a share or more. A small shift whose initial- and final-state parts nearly cancel can be off by a larger one. A member with unlike atoms of an element gives the sort that its note names. Unless the quantity names an element, that atom can be of another element from one member to the next, as the one that binds comes first. Outside metals each face has its own zero, its vacuum level, so a change of binding energy between faces includes that of their potentials, and spectra wouldn't show it as it stands. Members can differ in their site and coverage, and their own records have the known errors."], "members": [{"member": "bare Co(0001)", "note": "2p3/2 of Si in H4Si2, bonded to 2 H and Si, and to 3 Co of the surface; its sort is unchecked against measurements", "r²SCAN": 99.37, "RPBE": 99.43, "PBEsol": 99.5}, {"member": "bare Cu(111)", "note": "2p3/2 of Si in SiH3, bonded to 3 H, and to 3 Cu of the surface; its sort is unchecked against measurements", "r²SCAN": 99.59, "RPBE": 99.65, "PBEsol": 99.65}, {"member": "bare Ru(0001)", "note": "2p3/2 of Si in SiH, bonded to H, and to 3 Ru of the surface; its sort is unchecked against measurements", "r²SCAN": 99.37, "RPBE": 99.42, "PBEsol": 99.49}, {"member": "bare Rh(111)", "note": "2p3/2 of Si in SiH, bonded to H, and to 3 Rh of the surface; its sort is unchecked against measurements", "r²SCAN": 99.24, "RPBE": 99.31, "PBEsol": 99.41}, {"member": "bare Pd(111)", "note": "2p3/2 of Si in SiH, bonded to H, and to 3 Pd of the surface; its sort is unchecked against measurements", "r²SCAN": 99.55, "RPBE": 99.6, "PBEsol": 99.68}, {"member": "bare Ta(110)", "note": "2p3/2 of Si in H2Si2, bonded to H and Si, and to 4 Ta of the surface; its sort is unchecked against measurements", "r²SCAN": 98.69, "RPBE": 98.8, "PBEsol": 98.91}, {"member": "bare W(110)", "note": "2p3/2 of Si in SiH3, bonded to 3 H, and to 3 W of the surface; its sort is unchecked against measurements", "r²SCAN": 99.77, "RPBE": 99.81, "PBEsol": 99.85}, {"member": "bare Ir(111)", "note": "2p3/2 of Si in SiH, bonded to H, and to 3 Ir of the surface; its sort is unchecked against measurements", "r²SCAN": 99.81, "RPBE": 99.84, "PBEsol": 99.91}, {"member": "bare Pt(111)", "note": "2p3/2 of Si in SiH, bonded to H, and to 3 Pt of the surface; its sort is unchecked against measurements", "r²SCAN": 99.69, "RPBE": 99.72, "PBEsol": 99.8}], "agreement": {"margin": 0.1, "all methods": {"on_each_member's_sign": {"agree": 9, "disagree": 0}, "on_each_pair's_order": {"agree": 29, "disagree": 0, "too_close_to_tell": 7}}, "RPBE against r²SCAN": {"on_each_member's_sign": {"agree": 9, "disagree": 0}, "on_each_pair's_order": {"agree": 31, "disagree": 0, "too_close_to_tell": 5}, "mean_difference": 0.0556, "mean_absolute_difference_as_percent_of_the_mean_size": 0.1, "mean_absolute_difference_in_changes_between_members_as_percent_of_their_mean_size": 7.1}, "PBEsol against r²SCAN": {"on_each_member's_sign": {"agree": 9, "disagree": 0}, "on_each_pair's_order": {"agree": 29, "disagree": 0, "too_close_to_tell": 7}, "mean_difference": 0.124, "mean_absolute_difference_as_percent_of_the_mean_size": 0.1, "mean_absolute_difference_in_changes_between_members_as_percent_of_their_mean_size": 14.3}}}, {"quantity": "shift from free Si2H6's Si bonded to 3 H and Si, in eV", "methods_and_checks": ["Plane-wave PAW DFT in VASP 6.6.1, as the difference of total energies with and without a core hole, corrected on a surface for the hole's periodic images. Each functional takes the same structure, which r²SCAN+rVV10 in our DFT code relaxed, mostly from a learned potential's proposal. Each element's binding energies are tied to one measured line, so the functionals' agreement on their size shows little, and it's their changes between members that test them. The runs have a frozen core, and on our test molecules r²SCAN's 2p shifts of Al, Si, P and S were on average 6 to 7% larger than all-electron PySCF's, by up to 0.6 eV, and some metals' were off by as large a share or more. A small shift whose initial- and final-state parts nearly cancel can be off by a larger one. A member with unlike atoms of an element gives the sort that its note names. Unless the quantity names an element, that atom can be of another element from one member to the next, as the one that binds comes first. Outside metals each face has its own zero, its vacuum level, so a change of binding energy between faces includes that of their potentials, and spectra wouldn't show it as it stands. Members can differ in their site and coverage, and their own records have the known errors."], "members": [{"member": "bare Co(0001)", "note": "2p3/2 of Si in H4Si2, bonded to 2 H and Si, and to 3 Co of the surface; counted from free Si2H6's Si bonded to 3 H and Si; its sort is unchecked against measurements", "r²SCAN": -2.19, "RPBE": -2.36, "PBEsol": -2.01}, {"member": "bare Cu(111)", "note": "2p3/2 of Si in SiH3, bonded to 3 H, and to 3 Cu of the surface; counted from free Si2H6's Si bonded to 3 H and Si; its sort is unchecked against measurements", "r²SCAN": -2.14, "RPBE": -2.32, "PBEsol": -2.05}, {"member": "bare Ru(0001)", "note": "2p3/2 of Si in SiH, bonded to H, and to 3 Ru of the surface; counted from free Si2H6's Si bonded to 3 H and Si; its sort is unchecked against measurements", "r²SCAN": -2.17, "RPBE": -2.29, "PBEsol": -1.96}, {"member": "bare Rh(111)", "note": "2p3/2 of Si in SiH, bonded to H, and to 3 Rh of the surface; counted from free Si2H6's Si bonded to 3 H and Si; its sort is unchecked against measurements", "r²SCAN": -2.21, "RPBE": -2.29, "PBEsol": -1.93}, {"member": "bare Pd(111)", "note": "2p3/2 of Si in SiH, bonded to H, and to 3 Pd of the surface; counted from free Si2H6's Si bonded to 3 H and Si; its sort is unchecked against measurements", "r²SCAN": -1.76, "RPBE": -1.89, "PBEsol": -1.54}, {"member": "bare Ta(110)", "note": "2p3/2 of Si in H2Si2, bonded to H and Si, and to 4 Ta of the surface; counted from free Si2H6's Si bonded to 3 H and Si; its sort is unchecked against measurements", "r²SCAN": -3.0, "RPBE": -3.11, "PBEsol": -2.83}, {"member": "bare W(110)", "note": "2p3/2 of Si in SiH3, bonded to 3 H, and to 3 W of the surface; counted from free Si2H6's Si bonded to 3 H and Si; its sort is unchecked against measurements", "r²SCAN": -1.9, "RPBE": -2.08, "PBEsol": -1.85}, {"member": "bare Ir(111)", "note": "2p3/2 of Si in SiH, bonded to H, and to 3 Ir of the surface; counted from free Si2H6's Si bonded to 3 H and Si; its sort is unchecked against measurements", "r²SCAN": -1.21, "RPBE": -1.38, "PBEsol": -1.07}, {"member": "bare Pt(111)", "note": "2p3/2 of Si in SiH, bonded to H, and to 3 Pt of the surface; counted from free Si2H6's Si bonded to 3 H and Si; its sort is unchecked against measurements", "r²SCAN": -1.11, "RPBE": -1.32, "PBEsol": -0.99}], "agreement": {"margin": 0.1, "all methods": {"on_each_member's_sign": {"agree": 9, "disagree": 0}, "on_each_pair's_order": {"agree": 28, "disagree": 0, "too_close_to_tell": 8}}, "RPBE against r²SCAN": {"on_each_member's_sign": {"agree": 9, "disagree": 0}, "on_each_pair's_order": {"agree": 29, "disagree": 0, "too_close_to_tell": 7}, "mean_difference": -0.15, "mean_absolute_difference_as_percent_of_the_mean_size": 7.6, "mean_absolute_difference_in_changes_between_members_as_percent_of_their_mean_size": 7.6}, "PBEsol against r²SCAN": {"on_each_member's_sign": {"agree": 9, "disagree": 0}, "on_each_pair's_order": {"agree": 28, "disagree": 0, "too_close_to_tell": 8}, "mean_difference": 0.162, "mean_absolute_difference_as_percent_of_the_mean_size": 8.3, "mean_absolute_difference_in_changes_between_members_as_percent_of_their_mean_size": 13.1}}}, {"quantity": "shift from the substrate's own line, of a surface atom that the species has changed, in eV", "methods_and_checks": ["Plane-wave PAW DFT in VASP 6.6.1, as the difference of total energies with and without a core hole, corrected on a surface for the hole's periodic images. Each functional takes the same structure, which r²SCAN+rVV10 in our DFT code relaxed, mostly from a learned potential's proposal. Each element's binding energies are tied to one measured line, so the functionals' agreement on their size shows little, and it's their changes between members that test them. The runs have a frozen core, and on our test molecules r²SCAN's 2p shifts of Al, Si, P and S were on average 6 to 7% larger than all-electron PySCF's, by up to 0.6 eV, and some metals' were off by as large a share or more. A small shift whose initial- and final-state parts nearly cancel can be off by a larger one. A member with unlike atoms of an element gives the sort that its note names. Unless the quantity names an element, that atom can be of another element from one member to the next, as the one that binds comes first. Outside metals each face has its own zero, its vacuum level, so a change of binding energy between faces includes that of their potentials, and spectra wouldn't show it as it stands. Members can differ in their site and coverage, and their own records have the known errors."], "members": [{"member": "bare Co(0001)", "note": "2p3/2 of surface Co bonded to H and 9 Co, and to Si of the species; its own record has a doubt; its sort is unchecked against measurements", "r²SCAN": -0.02, "RPBE": -0.03, "PBEsol": -0.05}, {"member": "bare Cu(111)", "note": "2p3/2 of surface Cu bonded to 9 Cu, and to Si of the species; the mean of 2 at -0.05 and 2 at 0.17 in r²SCAN; its sort is unchecked against measurements", "r²SCAN": 0.06, "RPBE": 0.06, "PBEsol": 0.05}, {"member": "bare Ru(0001)", "note": "3d5/2 of surface Ru bonded to H and 9 Ru, and to Si of the species; its sort is unchecked against measurements", "r²SCAN": -0.37, "RPBE": -0.36, "PBEsol": -0.37}, {"member": "bare Rh(111)", "note": "3d5/2 of surface Rh bonded to H and 9 Rh, and to Si of the species; its sort is unchecked against measurements", "r²SCAN": -0.21, "RPBE": -0.23, "PBEsol": -0.26}, {"member": "bare Pd(111)", "note": "3d5/2 of surface Pd bonded to H and 9 Pd, and to Si of the species; its sort is unchecked against measurements", "r²SCAN": 1.06, "RPBE": 0.95, "PBEsol": 0.89}, {"member": "bare Ta(110)", "note": "4f7/2 of surface Ta bonded to H and 10 Ta, and to Si of the species; the mean of 2 at 0.27 and 2 at 0.59 in r²SCAN; its sort is unchecked against measurements", "r²SCAN": 0.43, "RPBE": 0.41, "PBEsol": 0.4}, {"member": "bare W(110)", "note": "4f7/2 of surface W bonded to H and 10 W, and to Si of the species; its sort is unchecked against measurements", "r²SCAN": -0.3, "RPBE": -0.29, "PBEsol": -0.3}, {"member": "bare Ir(111)", "note": "4f7/2 of surface Ir bonded to H and 9 Ir, and to Si of the species; its sort is unchecked against measurements", "r²SCAN": -0.05, "RPBE": -0.08, "PBEsol": -0.11}, {"member": "bare Pt(111)", "note": "4f7/2 of surface Pt bonded to 9 Pt, and to Si of the species; its sort is unchecked against measurements", "r²SCAN": 0.43, "RPBE": 0.36, "PBEsol": 0.32}], "agreement": {"margin": 0.1, "all methods": {"on_each_member's_sign": {"agree": 6, "disagree": 0, "too_close_to_tell": 3}, "on_each_pair's_order": {"agree": 31, "disagree": 0, "too_close_to_tell": 5}}, "RPBE against r²SCAN": {"on_each_member's_sign": {"agree": 6, "disagree": 0, "too_close_to_tell": 3}, "on_each_pair's_order": {"agree": 31, "disagree": 0, "too_close_to_tell": 5}, "mean_difference": -0.0267, "mean_absolute_difference_as_percent_of_the_mean_size": 9.6, "mean_absolute_difference_in_changes_between_members_as_percent_of_their_mean_size": 8.5}, "PBEsol against r²SCAN": {"on_each_member's_sign": {"agree": 6, "disagree": 0, "too_close_to_tell": 3}, "on_each_pair's_order": {"agree": 31, "disagree": 0, "too_close_to_tell": 5}, "mean_difference": -0.0511, "mean_absolute_difference_as_percent_of_the_mean_size": 15.7, "mean_absolute_difference_in_changes_between_members_as_percent_of_their_mean_size": 12.2}}}]}